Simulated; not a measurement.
{"property": "binding of a point defect to a dislocation", "host": "ZnSe", "host_structure": "zinc-blende", "dislocation": "30° Shockley partial", "burgers_vector": "1/6⟨112⟩, 2.31 Å long", "line": "⟨110⟩", "glide_plane": "{111}", "core": "Zn core", "form": "glide set, unreconstructed", "defect": "interstitial Cu", "series": ["Interstitials at the 30° Shockley partial (Zn core) in ZnSe, by defect", "Interstitial Cu at the dislocations of ZnSe, by dislocation"], "definition": "The defect's energy in the perfect crystal less that at its best place found at the core, each over the same cell without it, so that a positive value means attraction. The defect is defined by the atoms added and removed, and may take any shape. The main value has the Fermi level at the middle of each method's own gap, and on each side the charge that HSE06 makes stable there, among those found. The cores' own bands keep their filling.", "cell": "A periodic cell of 576 atoms, 16.0 Å long along the line, has two straight dislocations of opposite sign, joined by a ribbon of intrinsic stacking fault. Each lies 19 Å from the nearest other, and the cell was strained to cancel its mean stress, except along the line. The two cores are chemically unlike, and can carry opposite charges, which shifts each one's electrostatic potential. One dislocation takes the defect.", "method": "Plane-wave PAW DFT in our DFT code, at 0 K, with no vibrations or spin–orbit coupling. Every run has a cutoff of 330 eV (the middle of its fade, and below the program's default for many elements), with our DFT code's larger frozen core for Se, and Gaussian smearing of 0.01 eV. r²SCAN relaxed the structures, at its own lattice. The values in HSE06 and a dielectric-dependent r²SCAN hybrid (15.6% exact exchange, which is 1/ε∞ in r²SCAN) are single points on those. Each supercell's energy follows our DFT code's search for lower electronic states, magnetic ones included. The reference is a perfect supercell of 576 atoms with the same length along the line. Forces are under 0.02 eV/Å, at the k-point (¼, ¼, ¼). Charged cells have Kumagai and Oba's correction, with r²SCAN's static permittivity (a mean of 9.5), and the two cells are aligned by the potential at the atoms farthest from the cores. A charge counts only where our own test finds its carriers bound to the defect, and not spread through the cell or along a core. A carrier that only a hybrid's own relaxation would trap is missed.", "search": "At the core the learned potential PET-MAD made 96 relaxations, from unlike hollows and other places and from random leaps. At each charge of the main search another learned potential relaxed 76 starts. In 176 more in all, the interstitial had changed places with a near atom. DFT relaxed 31 structures: the lowest of those, and at other charges its own lowest and some with a bond opened, and some for their likeness to the crystal's best. The perfect crystal was searched likewise, with 7 in DFT.", "known_errors": "This kind of calculation missed its small check against measurements. In Si, r²SCAN binds neutral O 44% and neutral B 90% more strongly than measured, and neutral Au 53% more weakly, though measurements average over sites. A weaker check of sites, mostly against images of nitride alloys, passed with 9 of 10: in eight cases in GaN, AlN and diamond (four from one experiment) r²SCAN puts the solute on the observed side of the core, as its size alone would, and in GaN it picks the dislocation that gathers more Al, but not the one that gathers more Mg. Binding energies in other hosts, and the charge levels, are unchecked. In 15 repeats, a cell with 1.8 times the atoms changed r²SCAN's binding by 0.025 eV (3%) on average, and by up to 0.08 eV (20%) for a charged dopant in GaAs. In 5, a longer line changed it by 0.016 eV (1%) on average. In 29 random cases, two searches from different seeds, one twice as wide and neither with exchanges of atoms, gave main values within 0.05 eV in 25. For a vacancy and an interstitial in SiC they differed by 0.6 and 0.7 eV (19 and 66%). In 6 cases the energy at some charge differed by over 0.1 eV, so the other charges and the levels are less sure. On 67 bindings in 14 semiconductors, r²SCAN in VASP differed by 0.024 eV (2%) on average, and at most by 0.18 eV (43%), for Cu in InP. That leaves out five in which VASP ended in another spin state, and those in which it gave no value. In 58 tests of r²SCAN, PBEsol and RPBE on small cells, these settings gave forces within 0.5% of those at 600 eV with the default cores.", "doubts": ["A charged defect's binding here includes the electrostatic potential of a charged line, which depends on the distance to the other core, and in a real crystal on its screening.", "Some of these results are doubtful; see the notes after them."], "charge": {"at_the_core": 1, "in_the_perfect_crystal": 1}, "binding_energy_eV": {"r²SCAN": -0.05, "HSE06": -0.06, "dielectric-dependent r²SCAN hybrid": -0.06}, "agreement": "All find repulsion. They span 0.01 eV, or 18% of their mean size.", "by_charge": {"+3": {"r²SCAN at the core": "not calculated", "r²SCAN in the perfect crystal": "leaves holes in a band"}, "+1": {"r²SCAN at the core": "4 Se + 5 Zn at 2.44–3.04 Å, 0.0 μB", "r²SCAN in the perfect crystal": "4 Se + 6 Zn at 2.49–2.91 Å, 0.0 μB", "binding_eV": {"r²SCAN": -0.05, "HSE06": -0.06}}, "0": {"r²SCAN at the core": "3 Se + 6 Zn at 2.43–3.00 Å, 1.0 μB", "r²SCAN in the perfect crystal": "leaves electrons in a band"}, "−1": {"r²SCAN at the core": "2 Se + 4 Zn at 2.34–2.92 Å, 0.0 μB", "r²SCAN in the perfect crystal": "leaves electrons in a band"}, "−2": {"r²SCAN at the core": "6 Zn + 3 Se at 2.39–2.98 Å, 1.0 μB, but not stable while the clean core is neutral, so the core itself may hold these carriers", "r²SCAN in the perfect crystal": "not calculated"}, "−3": {"r²SCAN at the core": "5 Zn + 3 Se at 2.39–2.91 Å, 0.0 μB, but not stable while the clean core is neutral, so the core itself may hold these carriers", "r²SCAN in the perfect crystal": "not calculated"}}, "charge_levels": {"about": "Transitions between the charges that count, in eV above the perfect crystal's valence edge, so with no shallow, hydrogen-like ones. HSE06 has only the charges that r²SCAN makes stable in or near its gap, at the core or in the crystal. The core's are given only within the window in which the clean core stays neutral, as judged by the clean array's bands and by opening or forming a bond to trap two carriers, with like trials of one.", "r²SCAN": {"crystal's_gap": 1.88, "in_the_perfect_crystal": "none found", "window": [0.57, 1.56], "at_the_core": {"+1/−1": 1.09}, "binding_eV_with_the_Fermi_level_at_the_window's_ends": [-0.05, 0.89]}, "HSE06": {"crystal's_gap": 2.42, "in_the_perfect_crystal": "none found", "window": [0.62, 2.0], "at_the_core": {"+1/−1": 1.57}, "binding_eV_with_the_Fermi_level_at_the_window's_ends": [-0.06, 0.81]}}, "by_place": {"about": "r²SCAN's binding at each unlike place that it relaxed, with the charge +1 there and in the perfect crystal.", "columns": ["x from the core's middle (Å)", "y", "the clean site's volume (% over the crystal's)", "nearest atoms", "binding (eV)"], "rows": [[1.8, -8.4, 1.5, "4 Se + 5 Zn at 2.44–3.04 Å", -0.05], [0.7, -5.1, 2.6, "4 Se + 3 Zn at 2.43–2.85 Å", -0.22], [0.0, 5.7, -1.1, "3 Se + 3 Zn at 2.38–2.66 Å", -0.24], [0.0, -2.1, 5.3, "3 Se + 3 Zn at 2.36–2.63 Å", -0.38], [-2.4, 1.5, -0.5, "4 Se + 5 Zn at 2.45–2.94 Å", -0.39], [-0.2, -1.7, 5.3, "3 Se + 4 Zn at 2.44–2.92 Å", -0.39], [1.3, 1.3, 2.2, "4 Se + 4 Zn at 2.49–2.83 Å", -0.44]]}, "structures_in_r²SCAN": {"about": "Of the main states. Atoms are given in Å from the guest, with z along the line, and at the core y normal to {111}. The crystal's nearest neighbours are 2.45 Å apart. An interstitial's clean site is the six nearest atoms of the clean cell. A Löwdin charge depends on its basis, and suits only a comparison of the two places.", "clean_core": {"period_ang": 4.01, "in_8.01_ang_of_line": {"rings_of_3_4_5_or_7_atoms": {}, "atoms_without_their_four_usual_neighbours": {"Zn bonded to 3 Se": 2}}, "shortest_and_longest_bonds_ang": {"Zn–Se": [2.36, 2.52]}, "least_and_greatest_bond_angle_deg": [94, 125]}, "at_the_core": {"ang_from_the_core's_middle": 8.6, "side": "away from the extra half-plane (stretched)", "clean_site's_Voronoi_volume_percent_over_the_crystal's": 1.5, "electron's_potential_energy_at_the_clean_site_over_the_far_atoms'_eV": -0.11, "nearest_atoms": "4 Se + 5 Zn at 2.44–3.04 Å", "host_atoms_that_moved_over_0.3_bonds": 0, "Lowdin_charge_e": 0.59, "moment_added_to_the_cell_muB": 0.0, "charge_correction_eV": 0.07, "atoms": ["Cu 0.00 0.00 0.00", "Se -0.07 -2.43 0.19", "Se -1.24 0.97 -1.92", "Se 2.30 0.92 0.30", "Se -1.21 0.95 2.10", "Zn 1.15 1.77 -1.77", "Zn -1.27 -1.59 -1.89", "Zn 2.31 -1.62 0.29", "Zn -1.26 -1.60 2.21", "Zn -2.44 1.81 0.08", "Zn 1.15 1.76 2.33"]}, "in_the_perfect_crystal": {"nearest_atoms": "4 Se + 6 Zn at 2.49–2.91 Å", "host_atoms_that_moved_over_0.3_bonds": 0, "Lowdin_charge_e": 0.6, "moment_added_to_the_cell_muB": 0.0, "charge_correction_eV": 0.07, "atoms": ["Cu 0.00 0.00 0.00", "Se 0.00 -2.49 0.00", "Se 2.35 0.83 0.00", "Se -1.18 0.83 -2.03", "Se -1.18 0.83 2.03", "Zn 2.36 -1.67 0.00", "Zn -1.19 -1.67 -2.05", "Zn 1.18 1.68 -2.05", "Zn -1.19 -1.67 2.05", "Zn 1.18 1.68 2.05", "Zn -2.37 1.68 0.00"]}}, "notes_on_the_results": {"doubts": ["The defect is hardly bound or is repelled, so the value is only that of the best place tried, 9 Å from the core's middle, and would tend to zero farther out."]}, "run_times": ["r²SCAN relaxation of the host alone in the dipole's cell, with a search for lower electronic states, in our DFT code (576 atoms): 45 s on one H100.", "a search of a defect's sites and shapes, with the learned potential PET-MAD, 2 runs (576 atoms): 380 to 496 s each on 16 vCPUs (AMD EPYC).", "r²SCAN relaxation of the defect in the dipole's cell, with a search for lower electronic states, in our DFT code, 31 runs (577 atoms): 56 to 218 s each on one H100.", "relaxations with a learned potential, and not DFT, 14 runs (577 atoms): 6 to 31 s each on one shared H100.", "r²SCAN relaxation of the host after the guest has left, in the dipole's cell, with a search for lower electronic states, in our DFT code, 4 runs (576 atoms): 58 to 61 s each on one H100.", "HSE06 single point of the defect in the dipole's cell, with a search for lower electronic states, in our DFT code, 3 runs (577 atoms): 121 to 128 s each on one H100.", "HSE06 single point of the host alone in the dipole's cell, with a search for lower electronic states, in our DFT code (576 atoms): 102 s on one H100.", "r²SCAN relaxation of carriers that the clean core traps, in the dipole's cell, with a search for lower electronic states, in our DFT code, 6 runs (576 atoms): 46 to 294 s each on one H100.", "HSE06 single point of carriers that the clean core traps, in the dipole's cell, with a search for lower electronic states, in our DFT code (576 atoms): 100 s on one H100.", "dielectric-dependent r²SCAN hybrid single point of the defect in the dipole's cell, with a search for lower electronic states, in our DFT code (577 atoms): 157 s on one H100.", "dielectric-dependent r²SCAN hybrid single point of the host alone in the dipole's cell, with a search for lower electronic states, in our DFT code (576 atoms): 134 s on one H100.", "r²SCAN relaxation of the host alone in the perfect supercell, with a search for lower electronic states, in our DFT code (576 atoms): 46 s on one H100.", "r²SCAN relaxation of the defect in the perfect supercell, with a search for lower electronic states, in our DFT code, 7 runs (577 atoms): 58 to 88 s each on one H100.", "HSE06 single point of the defect in the perfect supercell, with a search for lower electronic states, in our DFT code (577 atoms): 120 s on one H100.", "HSE06 single point of the host alone in the perfect supercell, with a search for lower electronic states, in our DFT code (576 atoms): 96 s on one H100.", "dielectric-dependent r²SCAN hybrid single point of the defect in the perfect supercell, with a search for lower electronic states, in our DFT code (577 atoms): 155 s on one H100.", "dielectric-dependent r²SCAN hybrid single point of the host alone in the perfect supercell, with a search for lower electronic states, in our DFT code (576 atoms): 143 s on one H100."]}